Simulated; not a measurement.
{"formula": "LuFeO3", "space_group": "P6_3cm", "property": "Bader charges", "method": {"name": "r²SCAN+U (U = 2.5 eV on Fe), with Bader's analysis of the density", "program": "our DFT code", "known_error": "In our tests on over 100 crystals, our DFT code's and VASP's mean charges of an element differed by 0.01 e in the median, and by about 0.3 e at most, in perchlorates, where our DFT code's match a calculation with all the electrons."}, "notes": ["Sites are numbered by element in the order of the structure's list, and are given only where an element's atoms differ by 0.05 e or more.", "A Bader charge is not an oxidation state: in a salt it's usually smaller, and in an alloy it also counts how the atoms share the space.", "Our own script averages the atoms' charges, and gives any maximum of the density on a bond between two like atoms of a non-metal or metalloid to those atoms.", "The remaining notes are on the crystal's structure and ground state.", "In our tests on oxides, the gap in r²SCAN with a U missed measured ones by 0.5 eV on average, and was about as often too wide as too narrow.", "r²SCAN+U can choose the wrong magnetic order, or give one to a crystal that really has none."], "caution": "The crystal's structure or ground state is in some doubt; see the notes after the results.", "values": {"mean_charges_e": {"Lu": 2.21, "Fe": 1.87, "O": -1.36}, "charges_of_unlike_sites_e": {"O1": -1.32, "O2": -1.31, "O3": -1.38, "O4": -1.39}, "mean_basin_volumes_Å3": {"Lu": 11.4, "Fe": 8.9, "O": 13.3}}, "structure": {"cell": {"a": 5.966, "c": 11.722}, "sites": [["Lu", "2a", 0, 0, 0], ["Lu", "4b", "1/3", "2/3", 0.0439], ["Fe", "6c", 0.334, 0, 0.2759], ["O", "2a", 0, 0, 0.3003], ["O", "4b", "1/3", "2/3", 0.2555], ["O", "6c", 0.3044, 0, 0.1105], ["O", "6c", 0.3621, 0, 0.4397]], "relaxed_in": "r²SCAN+U (U = 2.5 eV on Fe)", "starting_structure": "a calculated one from the Materials Project"}, "ground_state": {"method": "r²SCAN+U", "program": "our DFT code", "energy_above_hull_meV_per_atom": 0, "magnetic_order": "antiferromagnetic"}, "notes_on_the_results": {"notes": ["The remaining notes are on the crystal's structure and ground state.", "In rougher runs, whose k-points may differ, another magnetic order lies only 0.1 meV per Fe above the one that is given, and has a gap in r²SCAN+U that is about 0.3 eV narrower.", "A non-collinear magnetic order, of which none was calculated, is likely to be lower.", "In its magnetic order, a distortion shifts atoms by up to 0.02 Å, which is averaged out in the structure that is given."]}, "run_times": {"this_property": ["Our DFT code, r²SCAN+U single point with Bader charges (60 atoms, 96 k-points, spin-polarised): 19 min on 16 vCPUs (AMD EPYC)."]}}